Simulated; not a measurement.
{"formula": "Ce2N2Se", "space_group": "P-3m1", "property": "dielectric response", "method": {"name": "r²SCAN perturbation theory, at 0 K", "program": "dft", "known_error": "In our tests against measurements, in r²SCAN, electronic permittivities over 5, in transition metals' compounds, were typically 16% too high (12 crystals), and static ones from 20 to 40 were 16% off (20, mostly measured at room temperature)."}, "notes": ["In our tests on crystals that have gaps under 1.5 eV and no Pb or Bi, the electronic permittivity was up to 40% off.", "The indices and the reflectance, at normal incidence, hold well below the gap and above the vibrations, and the polarisability is by Clausius and Mossotti's relation. A single permittivity is a mean over directions, and the single index and the reflectance follow from the mean electronic permittivity. The principal indices are listed lowest first, and the birefringence is their spread.", "Tensors have x along a and y in the plane of a and b, and a Born tensor is that of the atom at its site's listed position, with a row for each direction of the field.", "The listed frequencies are harmonic, at Γ and transverse, with each degenerate set given once. Stability away from Γ wasn't calculated.", "The remaining notes are on the crystal's structure and ground state.", "The gap in r²SCAN is typically 20 to 30% too narrow, by our tests."], "caution": "Some of these results are doubtful; see the notes after them.", "structure": {"cell": {"a": 3.929, "c": 6.984}, "sites": [["Ce", "2d", "1/3", "2/3", 0.2972], ["N", "2d", "1/3", "2/3", 0.6239], ["Se", "1a", 0, 0, 0]], "relaxed_in": "r²SCAN", "starting_structure": "a calculated one from the Materials Project"}, "values": {"static_permittivity": 33.0, "electronic_permittivity": 11.7, "ionic_permittivity": 21.3, "refractive_index": 3.42, "principal_refractive_indices": [3.39, 3.39, 3.479], "birefringence": 0.089, "reflectance_below_the_gap": 0.3, "electronic_polarisability_Å3_per_formula_unit": 17.4, "static_permittivity_tensor": [[34.1, 0, 0], [0, 34.1, 0], [0, 0, 30.6]], "electronic_permittivity_tensor": [[11.5, 0, 0], [0, 11.5, 0], [0, 0, 12.1]], "born_charges_e": [{"site": "Ce", "mean": 5.71, "tensor": [[5.7, 0, 0], [0, 5.7, 0], [0, 0, 5.73]]}, {"site": "N", "mean": -4.3, "tensor": [[-4.55, 0, 0], [0, -4.55, 0], [0, 0, -3.8]]}, {"site": "Se", "mean": -2.82, "tensor": [[-2.3, 0, 0], [0, -2.3, 0], [0, 0, -3.87]]}], "infrared_active_frequencies_cm-1": [128, 152, 313, 468], "permittivity_that_each_adds": [3.1, 4.46, 12.0, 1.71], "other_optical_frequencies_cm-1": [117, 209, 380, 445], "highest_polar_longitudinal_frequency_cm-1": 566}, "ground_state": {"method": "r²SCAN", "program": "dft", "energy_above_hull_meV_per_atom": 0, "magnetic_order": "none"}, "notes_on_the_results": {"notes": ["The least direct gap is only 1.15 eV in r²SCAN, whose gaps are usually too narrow, so the electronic permittivity and the figures that grow with it may be too large. In our tests r²SCAN's ε∞ was 7% above measurement in GaAs, but 29% in Cu₂O, whose band edge has d states.", "Of the 21.3 that the ions add to the mean permittivity, 12.0 comes from the vibration at 313 cm⁻¹ (kinetic energy 92% N), 4.46 from that at 152 cm⁻¹ (77% Se and 23% Ce) and 3.10 from that at 128 cm⁻¹ (79% Se and 20% Ce). The polar vibrations' mean frequency, weighted by what each adds and taken over inverse squares, is 203 cm⁻¹.", "The lowest optical vibration's kinetic energy is 100% Ce, and the highest one's 93% N.", "The structure's symmetry forbids piezoelectricity."]}, "run_times": {"this_property": ["r²SCAN DFPT Γ-point phonons, permittivity and Born charges with their ground state (5 atoms, 288 k-points, 288-point k-mesh for the field's response in a reduced basis, 2,160-point k-mesh for the sum of the electric susceptibility): 2.4 min on 16 vCPUs (AMD EPYC)."]}}